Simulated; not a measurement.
{"formula": "ZrSnO4", "space_group": "C2/c", "property": "dielectric response", "method": {"name": "r²SCAN perturbation theory, at 0 K", "program": "dft", "known_error": "In our tests against measurements, in r²SCAN, electronic permittivities under 5, in transition metals' compounds, were typically 10% off (4 crystals), and static ones from 20 to 40 were 16% off (20, mostly measured at room temperature)."}, "notes": ["The indices and the reflectance, at normal incidence, hold well below the gap and above the vibrations, and the polarisability is by Clausius and Mossotti's relation. A single permittivity is a mean over directions, and the single index and the reflectance follow from the mean electronic permittivity. The principal indices are listed lowest first, and the birefringence is their spread.", "Tensors have x along a and y in the plane of a and b, and a Born tensor is that of the atom at its site's listed position, with a row for each direction of the field. An element's sites are numbered in the structure's order.", "The listed frequencies are harmonic, at Γ and transverse, with each degenerate set given once. Stability away from Γ wasn't calculated.", "The values leave out spin–orbit coupling.", "The remaining notes are on the crystal's structure and ground state.", "The gap in r²SCAN is typically 20 to 30% too narrow, by our tests."], "caution": "Some of these results are doubtful; see the notes after them.", "structure": {"cell": {"a": 6.844, "b": 10.61, "c": 5.061, "beta": 131.5}, "sites": [["Zr", "4e", 0, 0.1366, 0.25], ["Sn", "4e", 0, 0.5978, 0.25], ["O", "8f", 0.1783, 0.2851, 0.6601], ["O", "8f", 0.2432, 0.031, 0.7441]], "relaxed_in": "r²SCAN", "starting_structure": "a calculated one from the Alexandria database"}, "values": {"static_permittivity": 21.5, "electronic_permittivity": 4.7, "ionic_permittivity": 16.8, "refractive_index": 2.17, "principal_refractive_indices": [2.125, 2.157, 2.222], "birefringence": 0.097, "reflectance_below_the_gap": 0.136, "electronic_polarisability_Å3_per_formula_unit": 9.07, "static_permittivity_tensor": [[24.3, 0, 2.7], [0, 17.1, 0], [2.7, 0, 23.2]], "electronic_permittivity_tensor": [[4.92, 0, 0.07], [0, 4.51, 0], [0.07, 0, 4.67]], "born_charges_e": [{"site": "Zr", "mean": 5.32, "tensor": [[5.34, 0, 0.59], [0, 5.18, 0], [0.56, 0, 5.44]]}, {"site": "Sn", "mean": 4.3, "tensor": [[4.66, 0, -0.33], [0, 4.04, 0], [-0.32, 0, 4.22]]}, {"site": "O1", "mean": -2.41, "tensor": [[-2.93, -0.11, -0.08], [0.07, -2.33, -0.61], [-0.1, -0.67, -1.98]]}, {"site": "O2", "mean": -2.4, "tensor": [[-2.06, -0.16, -0.04], [0.02, -2.28, 0.44], [-0.02, 0.34, -2.86]]}], "infrared_active_frequencies_cm-1": [159, 162, 181, 234, 249, 268, 281, 395, 405, 425, 502, 590, 612, 645, 673], "permittivity_that_each_adds": [3.64, 0.02, 3.96, 1.69, 0.09, 2.64, 0.27, 1.38, 1.0, 0.91, 0.77, 0.39, 0.0, 0.05, 0.01], "other_optical_frequencies_cm-1": [136, 141, 165, 206, 231, 269, 272, 307, 340, 341, 400, 437, 500, 540, 618, 669, 700, 728], "highest_polar_longitudinal_frequency_cm-1": 728}, "ground_state": {"method": "r²SCAN", "program": "dft", "energy_above_hull_meV_per_atom": 67, "magnetic_order": "none"}, "notes_on_the_results": {"notes": ["The k-mesh may be coarse for the vibrations. It wasn't refined further, since a small error in their forces would change the static permittivity by under 4%.", "Of the 16.8 that the ions add to the mean permittivity, 3.96 comes from the vibration at 181 cm⁻¹ (kinetic energy 69% O, 18% Zr and 13% Sn), 3.64 from that at 159 cm⁻¹ (83% O and 12% Sn) and 2.64 from that at 268 cm⁻¹ (79% O and 21% Zr). The polar vibrations' mean frequency, weighted by what each adds and taken over inverse squares, is 216 cm⁻¹.", "The lowest optical vibration's kinetic energy is 58% Sn, 28% Zr and 14% O, and the highest one's 99% O.", "The structure's symmetry forbids piezoelectricity.", "The remaining notes are on the crystal's structure and ground state.", "Another structure of this formula, one from Alexandria in space group Cmmm, lies 26 meV per atom below the crystal."]}, "run_times": {"this_property": ["r²SCAN DFPT Γ-point phonons, permittivity and Born charges with their ground state (12 atoms, 75 k-points, further k-points of its own for the field's response): 21 s on 16 vCPUs (AMD EPYC)."]}}